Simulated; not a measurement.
{"formula": "BaZn(BO3)F", "space_group": "P-6", "property": "surface energy and band edges", "of": {"face": "(0 0 0 1)", "termination": "half a plane of BaF, with ZnBO3 at 2.15 Å beneath it as cut"}, "method": {"name": "r²SCAN on a slab", "program": "dft"}, "notes": ["The cut leaves half of one plane on each side, and a face that ends in a whole plane can have very different values.", "The cut breaks 13.5 Ba–O (2.79 Å), 4.5 Ba–F (2.92 Å) and 4.5 Zn–F (2.15 Å) bonds per nm², for the two new faces together.", "The slab is bare and stoichiometric. A learned potential (PET-OMat) chose its cut and starting positions, from which r²SCAN relaxed it.", "The remaining notes are on the crystal's structure and ground state.", "The gap in r²SCAN is typically 20 to 30% too narrow, by our tests."], "caution": "Some of these results are doubtful; see the notes after them.", "values": {"surface_energy_J_per_m2": null, "ionisation_energy_eV": null, "electron_affinity_eV": null}, "structure": {"cell": {"a": 5.062, "c": 4.294}, "sites": [["Ba", "1a", 0, 0, 0], ["Zn", "1d", "1/3", "2/3", 0.5], ["B", "1f", "2/3", "1/3", 0.5], ["O", "3k", 0.3837, 0.074, 0.5], ["F", "1c", "1/3", "2/3", 0]], "relaxed_in": "r²SCAN", "starting_structure": "a measured one from the Crystallography Open Database", "slab": {"atoms": 56, "thickness_A": 17.2, "surface_cell": {"a": 5.06, "b": 8.77, "gamma": 90.0}}}, "ground_state": {"method": "r²SCAN", "program": "dft", "energy_above_hull_meV_per_atom": 8, "magnetic_order": "none"}, "notes_on_the_results": {"notes": ["More than 3.5 Å below the face, neighbouring atoms move 0.5 Å against each other as the slab relaxes, so it may no longer be a piece of this crystal. So its figures are unreliable, and none is given as a value."], "on_the_method": {"known_error": "None applies, since it gives no value."}}, "run_times": {"this_property": ["The learned potential PET-OMat, first guess at the structure, which DFT may not use (7 atoms): 11 s on 4 vCPUs (AMD EPYC).", "The learned potential PET-OMat, screening and relaxations of candidate slabs, 5 runs (at most 128 atoms): from 1.8 min (1 face) to 7.8 min (12 faces) on 16 vCPUs, summing to 18 min.", "r²SCAN relaxation in a fixed cell, 5 runs (cell with vacuum): from 48 s (35 atoms, 8 k-points, 9 steps) to 98 s (77 atoms, 6 k-points, 11 steps) on 16 vCPUs (AMD EPYC), summing to 5.7 min.", "r²SCAN single point, 13 runs: from 17 s (49 atoms, 4 k-points, cell with vacuum) to 7.1 min (84 atoms, 54 k-points, cell with vacuum) on 16 vCPUs (AMD EPYC), summing to 19 min.", "r²SCAN single point, 7 runs: from 9 s (7 atoms, 192 k-points) to 2.1 min (7 atoms, 2,430 k-points) on 4 vCPUs (AMD EPYC), summing to 4.0 min.", "r²SCAN single point with band energies, 2 runs (cell with vacuum): 76 s (49 atoms, 15 k-points, bands at 35 k-points) and 2.1 min (77 atoms, 12 k-points, bands at 20 k-points) on 16 vCPUs (AMD EPYC).", "r²SCAN single point with band energies (7 atoms, 80 k-points, bands at 1 k-point): 7 s on 4 vCPUs (AMD EPYC).", "HSE06 single point with band energies (7 atoms, 80 k-points, bands at 3 k-points): 10 s on 16 vCPUs (AMD EPYC).", "HSE06 single point, 2 runs (cell with vacuum): 7.4 min (35 atoms, 6 k-points) and 14 min (49 atoms, 4 k-points) on 16 vCPUs (AMD EPYC).", "Together these used 18 vCPU-hours.", "These runs were for 5 cuts of its faces together."]}}